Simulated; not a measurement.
{"formula": "Sr2Ni4InSb3", "space_group": "P-4m2", "property": "surface energy and work function", "of": {"face": "(1 0 0)", "terminations": ["SrNi2InSb, with SrNi2Sb2 at 2.22 Å beneath it as cut", "SrNi2Sb2, with SrNi2InSb at 2.22 Å beneath it as cut"]}, "method": {"name": "r²SCAN on a slab", "program": "dft", "known_error": "In our r²SCAN tests, work functions were 0.2 eV too low on average and up to 0.7 (37 faces of 16 crystals), and five elements' mean surface energies within 21% of measurement; compounds' are untested."}, "notes": ["The slab has no spin, so any moment that Ni would take up at the face is left out.", "The surface stress is rough: in our test on one face of a metal, it went from 0.8 to 1.9 N/m with the mesh and the thickness.", "The cut breaks 13.0 Sr–Ni (3.34 to 3.42 Å), 10.9 Sr–Sb (3.37 to 3.49 Å), 6.5 Ni–Sb (2.57 to 2.59 Å), 4.3 In–Sb (3.14 Å), 2.2 Ni–In (2.59 Å) and 2.2 Sr–In (3.49 Å) bonds per nm², besides 4.3 Ni–Ni (3.14 Å) contacts, for the two new faces together.", "The slab's two sides differ, so its energy and stress are their means, and any pair of numbers is in the order of the terminations.", "The slab is bare and stoichiometric. A learned potential (PET-OMat) chose its cut and starting positions, from which r²SCAN relaxed it, with its middle held. A reconstruction may have been missed, and no other thickness was tried.", "The values leave out spin–orbit coupling."], "structure": {"cell": {"a": 4.447, "c": 10.356}, "sites": [["Sr", "2g", 0, 0.5, 0.2408], ["Ni", "1a", 0, 0, 0], ["Ni", "1b", 0.5, 0.5, 0], ["Ni", "2g", 0, 0.5, 0.6292], ["In", "1c", 0.5, 0.5, 0.5], ["Sb", "1d", 0, 0, 0.5], ["Sb", "2g", 0, 0.5, 0.8759]], "relaxed_in": "r²SCAN", "starting_structure": "a calculated one from the Alexandria database", "slab": {"atoms": 30, "thickness_A": 13.3, "surface_cell": {"a": 4.45, "b": 10.36, "gamma": 90.0}}}, "values": {"mean_surface_energy_J_per_m2": 0.86, "work_function_eV": [3.87, 3.85], "mean_tensile_surface_stress_averaged_over_directions_N_per_m": 1.7, "outer_atoms_move_out_from_slab_middle_A": [{"Sr": -0.01, "Ni": {"least": -0.41, "greatest": -0.16}, "In": 0.31, "Sb": 0.18}, {"Sr": 0.02, "Ni": {"least": -0.42, "greatest": -0.03}, "Sb": 0.13}]}, "ground_state": {"method": "r²SCAN", "program": "dft", "energy_above_hull_meV_per_atom": 37, "magnetic_order": "none"}, "run_times": {"this_property": ["The learned potential PET-OMat, first guess at the structure, which DFT may not use (10 atoms): 9 s on 4 vCPUs (AMD EPYC).", "The learned potential PET-OMat, screening and relaxations of candidate slabs, 3 runs (at most 112 atoms): from 29 s (1 face) to 4.7 min (13 faces) on 16 vCPUs, summing to 6.0 min.", "r²SCAN relaxation in a fixed cell, 4 runs (cell with vacuum): from 51 s (40 atoms, 45 k-points, 5 steps) to 2.0 min (30 atoms, 36 k-points, 4 steps) on 16 vCPUs, summing to 5.4 min.", "r²SCAN single point, 8 runs: from 22 s (10 atoms, 1,183 k-points) to 3.1 min (20 atoms, 637 k-points) on 16 vCPUs, summing to 14 min.", "Together these used 6.7 vCPU-hours.", "These runs were for 4 cuts of its faces together."]}}